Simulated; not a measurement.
{"formula": "Ta3NbRu", "space_group": "C2/m", "property": "plasma frequency and Fermi velocity", "method": {"name": "r²SCAN", "program": "The DFT code and BoltzTraP2 26.3.1", "known_error": "In our tests on 28 metals, its plasma frequencies missed the measured ones by 13% in the median and were mostly too high, most of all in the magnets Fe and FeSn, at 1.7 and 2.6 times the measured."}, "notes": ["BoltzTraP2 interpolated the bands from 7461 irreducible k-points. The sums over the Fermi surface are at 300 K, without spin–orbit coupling. The plasma frequency is Drude's, unscreened. All electrons are taken to have one mean free path λ, which isn't calculated. Correlations that make electrons heavier are left out."], "structure": {"cell": {"a": 9.764, "b": 4.565, "c": 7.911, "beta": 104.91}, "sites": [["Ta", "4i", 0.0565, 0, 0.3449], ["Ta", "4i", 0.2488, 0, 0.7558], ["Ta", "4i", 0.4408, 0, 0.1417], ["Nb", "4i", 0.3542, 0, 0.4526], ["Ru", "4i", 0.1555, 0, 0.0533]], "relaxed_in": "r²SCAN", "starting_structure": "a calculated one from the Alexandria database"}, "values": {"plasma_frequency_eV": 4.26, "rms_fermi_velocity_1e5_m_per_s": 4.77, "resistivity_times_mean_free_path_1e-16_ohm_m2": 13.9, "lowest_plasma_frequency_eV": 3.6, "highest_plasma_frequency_eV": 4.71, "resistivity_times_mean_free_path_along_best_axis_1e-16_ohm_m2": 11.6, "resistivity_times_mean_free_path_along_worst_axis_1e-16_ohm_m2": 18.7}, "ground_state": {"method": "r²SCAN", "program": "dft", "energy_above_hull_meV_per_atom": 50, "magnetic_order": "none"}, "notes_on_the_results": {"notes": ["The plasma frequency is 4.71 eV at 5° from c, 4.40 along b and 3.60 at 5° from the normal to the bc plane, with a root mean square of 4.26. On their own k-mesh, these sums have 0.52 states per eV and atom at the Fermi level.", "The resistivity times λ is 11.6 × 10⁻¹⁶ Ω m² at 9° from c, 13.3 along b and 18.7 at 9° from the normal to the bc plane, with a harmonic mean of 13.9."]}, "run_times": {"this_property": ["r²SCAN single point with band energies, 15 runs (10 atoms, 288 k-points): from 14 s (bands at 113 k-points) to 33 s (bands at 1,332 k-points) on 16 vCPUs, summing to 6.1 min.", "BoltzTraP2, band interpolation and Boltzmann transport, 4 runs (10 atoms, 7 bands): from 4 s (113 irreducible k-points) to 55 s (2,664 irreducible k-points) on 4 vCPUs (AMD EPYC), summing to 73 s.", "BoltzTraP2, band interpolation and Boltzmann transport (10 atoms, 7 bands, 7,461 irreducible k-points): 3.6 min on 32 vCPUs (AMD EPYC).", "Together these used 3.7 vCPU-hours."]}}